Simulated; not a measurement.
{"formula": "AuSiAs", "space_group": "C2", "property": "dielectric response", "method": {"name": "r²SCAN perturbation theory, at 0 K", "program": "dft"}, "notes": ["In our tests on crystals that have gaps under 1.5 eV and no Pb or Bi, the electronic permittivity was up to 40% off.", "The indices and the reflectance, at normal incidence, hold well below the gap and above the vibrations, and the polarisability is by Clausius and Mossotti's relation. A single permittivity is a mean over directions, and the single index and the reflectance follow from the mean electronic permittivity. The principal indices are listed lowest first, and the birefringence is their spread.", "Tensors have x along a and y in the plane of a and b, and a Born tensor is that of the atom at its site's listed position, with a row for each direction of the field.", "The listed frequencies are harmonic, at Γ and transverse, with each degenerate set given once. Stability away from Γ wasn't calculated.", "The static permittivity is for a cell that keeps its shape, so it leaves out any part from a piezoelectric strain.", "The values leave out spin–orbit coupling."], "caution": "Some of these results are doubtful; see the notes after them.", "structure": {"cell": {"a": 7.409, "b": 6.152, "c": 6.238, "beta": 119.1}, "sites": [["Au", "4c", 0.2497, 0, 0.2624], ["Si", "4c", 0.1812, 0.8664, 0.5776], ["As", "4c", 0.1881, 0.618, 0.0882]], "relaxed_in": "r²SCAN", "starting_structure": "a guess, made by putting other elements into another crystal's structure, and relaxing or resizing it with learned potentials"}, "values": {"static_permittivity": 20.9, "electronic_permittivity": 19.1, "ionic_permittivity": 1.73, "refractive_index": 4.37, "principal_refractive_indices": [3.544, 4.727, 4.743], "birefringence": 1.199, "reflectance_below_the_gap": 0.394, "electronic_polarisability_Å3_per_formula_unit": 12.7, "static_permittivity_tensor": [[16.8, 0, -4.7], [0, 24.8, 0], [-4.7, 0, 21.0]], "electronic_permittivity_tensor": [[15.8, 0, -4.7], [0, 22.3, 0], [-4.7, 0, 19.2]], "born_charges_e": [{"site": "Au", "mean": -1.17, "tensor": [[-1.19, 0.25, -0.12], [0.6, -1.18, 0.37], [0.02, 0.29, -1.15]]}, {"site": "Si", "mean": 1.43, "tensor": [[0.97, -0.11, -0.46], [-0.04, 1.69, 0.68], [-0.51, 0.74, 1.62]]}, {"site": "As", "mean": -0.26, "tensor": [[0.21, 0.04, 0.58], [0.34, -0.52, -0.69], [0.49, -0.86, -0.48]]}], "infrared_active_frequencies_cm-1": [74, 104, 116, 124, 171, 193, 218, 220, 233, 248, 345, 367, 380, 395, 434], "permittivity_that_each_adds": [0.39, 0.13, 0.05, 0.18, 0.17, 0.08, 0.11, 0.11, 0.06, 0.0, 0.15, 0.23, 0.05, 0.03, 0.01], "other_optical_frequencies_cm-1": [], "highest_polar_longitudinal_frequency_cm-1": 434}, "ground_state": {"method": "r²SCAN", "program": "dft", "energy_above_hull_meV_per_atom": 46, "magnetic_order": "none"}, "notes_on_the_results": {"notes": ["The k-mesh may be coarse for the vibrations. It wasn't refined further, since a small error in their forces would change the static permittivity by under 4%.", "The least direct gap is only 0.95 eV in r²SCAN, whose gaps are usually too narrow, so the electronic permittivity and the figures that grow with it may be too large. In our tests r²SCAN's ε∞ was 7% above measurement in GaAs, but 29% in Cu₂O, whose band edge has d states.", "Of the 1.73 that the ions add to the mean permittivity, 0.39 comes from the vibration at 74 cm⁻¹ (kinetic energy 97% Au), 0.23 from that at 367 cm⁻¹ (82% Si and 17% As) and 0.18 from that at 124 cm⁻¹ (56% As and 38% Au). The polar vibrations' mean frequency, weighted by what each adds and taken over inverse squares, is 123 cm⁻¹.", "The lowest optical vibration's kinetic energy is 97% Au, and the highest one's 100% Si.", "The remaining notes are on the crystal's structure and ground state.", "The crystal lies 46 meV per atom above another structure of this formula, one from our own calculations in space group Cc.", "At its size, the gap in r²SCAN is typically 20 to 40% too narrow, by our tests, and can be under half the real one."], "on_the_method": {"known_error": "In our tests against measurements, in r²SCAN, electronic permittivities over 5, in transition metals' compounds, were typically 16% too high (12 crystals), and static ones from 20 to 40 were 16% off (20, mostly measured at room temperature)."}}, "run_times": {"this_property": ["r²SCAN DFPT Γ-point phonons, permittivity and Born charges with their ground state (6 atoms, 175 k-points, further k-points of its own for the field's response): 63 s on 16 vCPUs (AMD EPYC)."]}}